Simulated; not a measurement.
{"fragment": "HCO", "formula": "CHO", "covered_by": "(EtCp)*, 3 in the cell, or 1.9 a nm²", "abbreviations": {"EtCp": "ethylcyclopentadienyl, C7H9"}, "face": "Ir(111)", "about": "Part of a network of reactions for the thermal atomic layer deposition of Ir on itself. The slab was cut from the crystal at rev-vdW-DF2's lattice (a = 3.859 Å), and is 11.1 Å thick, with its lowest 67% of atoms held. In rev-vdW-DF2's tests of this slab with Cl, CO and an adatom, a finer k-mesh than the energies' moved an energy of adsorption by up to 0.02 eV (1.0%), a wider cell (where the site was the same) by 0.05 eV (2.3%), and more held layers by 0.06 eV (2.9%), where the percentages are of those energies' mean size.", "method": "Plane-wave PAW DFT in our DFT code. rev-vdW-DF2 made the structures and vibrations, from starts that learned potentials proposed, and r²SCAN+rVV10, optB88-vdW and RPBE are single points on those structures. optB88-vdW is close kin to rev-vdW-DF2, so their agreement shows little. RPBE has no dispersion, so it binds large fragments too weakly, to the slab and to each other. A star marks what is adsorbed. Energies are electronic, with no zero-point energy unless they say so. PET-MAD ran with D3 dispersion. The slab is Ir150, with its lowest 100 atoms held, in a cell of 1.61 nm² by 30 Å, with a dipole correction. Its k-mesh is 2×2 shifted for structures and 3×3 shifted for energies, which are extrapolated from a Gaussian smearing of 0.2 eV. Each energy had a search for lower electronic states. rev-vdW-DF2's also tested for a magnet, and the other methods have spin only where it found one. In a bond or a structure the slab's atoms are marked (s) and the layer's (l), and z is from the slab's highest atom under the layer alone. Atoms count as bonded within 1.22 times the sum of their covalent radii plus 0.1 Å, and hollows of different stacking aren't told apart. Wavenumbers are with the slab held still, so by the reduced mass the stretch of a bond to one of its atoms is too low, by up to about half where that atom is much the lighter. The layer is held still too, so the stretch of a heavy atom's bond to one of its light atoms can be several times too low. The layer's copies are spectators, and whatever the equation names is added to them. Every structure has that same count, which stay whole on the slab but are arranged anew, and its energy is taken against the layer alone, as its own search arranged it, which needn't be the lowest way. What is added can squeeze the spectators into the rest of a small cell, which can cost more than on a wide face at this coverage. Only a metal atom that is added, bare or in a complex, may bond to spectators, and not if one of its ligands is their like. Any other bond to one counts as another species, and so as another step. Whether such a layer would form, or last at a process's temperature, isn't tested here.", "the_layer_alone_in_rev-vdW-DF2": {"copies_by_their_bonds": {"C to 1 Ir (×5)": 3}}, "known_errors": ["Against 9 binding energies of H, O and small molecules on Ru, Rh and Ir, derived from measurements, the mean absolute error was 0.33 eV (29% of the mean size) in rev-vdW-DF2, 0.49 (43%) in r²SCAN+rVV10, 0.33 (29%) in optB88-vdW and 0.29 (25%) in RPBE. In rev-vdW-DF2, all of them were too strong. RPBE's error is mostly that of NH₃ and two alkanes, which it binds too weakly or not at all. In rev-vdW-DF2, 7 differences between them of over 0.2 eV (0.61 on average) were 25% off, and 100% had the right sign. So rev-vdW-DF2 missed our pass mark (0.2 eV and 25%, with differences under 50% off and 85% right in sign). Trends between faces are barely tested. No measured case had a halogen, a precursor or a large ligand, or was on Mo or a compound.", "That check is of clean faces. Among spectators only two values were checked, water's binding among O on Ru and CO's barrier to burning among O on Rh (with 0.44 of a layer, against the measured 0.5), and the mean absolute error was 0.18 eV (20% of the mean size) in rev-vdW-DF2, 0.33 (37%) in r²SCAN+rVV10, 0.18 (21%) in optB88-vdW and 0.27 (30%) in RPBE. These are too few for a pass.", "A lower arrangement may exist. A fragment that is no step's reactant has seldom had such a start.", "Of 161 random states and tops on covered faces, a search twice as long from another seed found one lower by over 0.1 eV for 29 (18%), by 1.12 eV at most, and only a higher one for 25. It found one for 1 of the 2 that had none.", "In 14 random cases with no spin in the narrower cells, VASP's r²SCAN+rVV10 gave the saddles' heights over their two ends within 0.008 eV of this program's on average (1.0% of their mean size), and 0.04 eV at worst."], "search": "The learned potential PET-MAD relaxed 73 starts, and then 32 changes to the lowest. Some were set aside, as it broke up (8 starts); a spectator broke up (5 starts); it bonded to a spectator (2 starts). Another learned potential relaxed the lowest again. DFT relaxed 4 of the proposed structures.", "reaction": "CH4(g) + H2O(g) → HCO* + 2.5 H2(g)", "its_energy_eV": {"covered": {"rev-vdW-DF2": 1.25, "r²SCAN+rVV10": 1.32, "optB88-vdW": 1.16, "RPBE": 1.97, "range": "0.81 eV, 57% of their mean size (0.16 eV without RPBE)", "signs": "agree"}, "clean": {"rev-vdW-DF2": 1.14, "r²SCAN+rVV10": 1.19, "optB88-vdW": 1.09, "RPBE": 1.79}}, "rise_from_the_clean_face_eV": {"rev-vdW-DF2": 0.11, "r²SCAN+rVV10": 0.13, "optB88-vdW": 0.07, "RPBE": 0.19, "range": "0.12 eV, 96% of their mean size (0.06 eV without RPBE)", "signs": "agree"}, "in_rev-vdW-DF2": {"bonded": "C to 1 Ir; O to 1 Ir", "bonded_on_the_clean_face": "C to 1 Ir; O to 1 Ir", "bonds_to_the_slab_Å": {"C1–Ir(s)": [1.94], "O3–Ir(s)": [2.2]}, "own_bonds_Å": {"C1–H2": 1.11, "C1–O3": 1.27}, "bader_charge_e": -0.36, "bader_charges_e": {"C1": 0.65, "H2": 0.04, "O3": -1.05}, "work_function_eV": {"the_layer_alone": 3.85, "with_it": 3.83}, "wavenumbers_cm-1": "128 207 266 383 636 797 1220 1346 2825", "to_the_nearest_spectators_Å": ["H2–H(l) 2.55", "O3–H(l) 2.82", "O3–C(l) 3.27"], "structure_Å": "C1 0.00 0.00 1.72; H2 0.33 -0.51 2.66; O3 -0.63 1.09 1.90; Ir(s) 0.32 -0.69 -0.07; Ir(s) -1.05 1.65 -0.19; H(l) 0.19 -3.03 2.30; H(l) 0.01 3.77 2.47; C(l) -3.16 -0.50 3.24"}, "notes": ["Some of the clean face's values are from a cell of another width."], "run_times": ["a search for a fragment's layers with the learned potential PET-MAD (262 atoms): 4,219 s on 16 vCPUs (AMD EPYC).", "anneals by molecular dynamics, and relaxations with a learned potential, and not DFT (198 atoms): 129 s on one shared H100.", "relaxations with a learned potential, and not DFT, 2 runs (198 to 201 atoms): 1 to 2 s each on one shared H100.", "rev-vdW-DF2 relaxation of a slab in our DFT code, 9 runs (198 to 201 atoms): 288 to 1,309 s each on 16 vCPUs (AMD EPYC, Intel Xeon).", "a run of our DFT code that needed more memory, 2 runs (198 atoms): 354 to 375 s each on 16 vCPUs (AMD EPYC).", "rev-vdW-DF2 single point on a slab in our DFT code, with a search for lower electronic states, 4 runs (198 to 201 atoms): 757 to 1,910 s each on 32 vCPUs (AMD EPYC, Intel Xeon).", "a search for a fragment's poses with the learned potential PET-MAD (153 atoms): 358 s on 16 vCPUs (AMD EPYC).", "a search for a fragment's poses among spectators with the learned potential PET-MAD (201 atoms): 905 s on 16 vCPUs (AMD EPYC).", "r²SCAN+rVV10 single point on a slab in our DFT code, with a search for lower electronic states (198 atoms): 1,107 s on 16 vCPUs (AMD EPYC).", "optB88-vdW single point on a slab in our DFT code, with a search for lower electronic states (198 atoms): 340 s on 16 vCPUs (AMD EPYC).", "RPBE single point on a slab in our DFT code, with a search for lower electronic states (198 atoms): 311 s on 16 vCPUs (AMD EPYC).", "rev-vdW-DF2 single point on a slab in our DFT code, with a search for lower electronic states (198 atoms): 130 s on 16 vCPUs (AMD EPYC).", "rev-vdW-DF2 force constants of an adsorbate by finite differences in our DFT code (201 atoms): 1,160 s on 16 vCPUs (AMD EPYC).", "r²SCAN+rVV10 single point on a slab in our DFT code, with a search for lower electronic states (201 atoms): 695 s on 32 vCPUs (Intel Xeon).", "optB88-vdW single point on a slab in our DFT code, with a search for lower electronic states (201 atoms): 279 s on 32 vCPUs (Intel Xeon).", "RPBE single point on a slab in our DFT code, with a search for lower electronic states (201 atoms): 105 s on 32 vCPUs (AMD EPYC)."]}